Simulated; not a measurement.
{"formula": "RbKNpF6", "space_group": "P-31c", "property": "relaxed structure and formation energy", "method": {"name": "r²SCAN", "program": "dft", "known_error": "On compounds of Pa to Cm in our tests, with or without rVV10, it missed over 50 measured formation enthalpies by 0.07 to 0.08 eV per atom and 147 volumes by 2.2% on average."}, "notes": ["A learned potential took the relaxation's first steps, and DFT finished it. No distortion of lower symmetry was looked for, except any that an order of spins or orbitals brings, so the crystal may be unstable against one.", "The values with spin–orbit coupling rest on a further run, with no atom moved and the spins started along c. All the others leave it out. With Pa to Cm we haven't tested the coupling's effect on the formation energy against measurement, and it can differ much between functionals and between programs.", "The hull is built from a list of measured and predicted phases of these elements, in the same method. Most of those were relaxed by a learned potential and then loosely by DFT, which in a few left the potential's cell as it was.", "In our tests the cohesive energies of Th to Cm missed by up to 1 eV per atom.", "The formation energy is relative to bcc Rb, bcc K, α-Np and F₂ molecules.", "Our list of phases has no other structure of this formula, so none was compared.", "A partly filled 5f shell has several states in r²SCAN, and a calculation can end in one that is up to 0.1 eV per atom above the lowest, with another gap and another ranking of the magnetic orders.", "The moments on neptunium are the spins alone, without the orbital moment, which opposes the spin and is usually as large or larger. The real moments on neptunium, and their order, may be quite different, or they may vanish.", "Neptunium has no stable isotope, so this crystal is radioactive.", "Its gap is called direct or indirect in the zone of the magnetic cell, which is twice as large as the crystal's primitive cell and folds its bands. r²SCAN puts the filled 5f levels of neptunium too high and the empty ones too low, so the real gap may be much wider than r²SCAN's, as it was by 1.5 to 2 eV in our tests of three dioxides.", "r²SCAN can choose the wrong magnetic order, or give one to a crystal that really has none."], "values": {"formation_energy_eV_per_atom": -3.577, "energy_above_hull_meV_per_atom": 67, "cohesive_energy_eV_per_atom": 4.83, "band_gap_eV": 2.02, "gap_is_direct": true, "least_direct_gap_eV": 2.02, "density_g_per_cm3": 3.99, "volume_Å3_per_atom": 21.97, "magnetic_order": "antiferromagnetic", "kind_of_order_is_decided_in_this_method": true, "net_moment_μB_per_formula_unit": 0.0, "formation_energy_with_spin_orbit_eV_per_atom": -3.577, "band_gap_with_spin_orbit_eV": 1.95, "dimensions_of_bonding": 3, "is_polar": false, "nearest_neighbours_Å": {"Np–F": 2.17, "K–F": 2.66, "Rb–F": 2.84}, "neighbours": {"Rb": "6 F at 2.84 Å [RbF₆ octahedron, angles 83 to 97°]", "K": "6 F at 2.66 Å", "Np": "6 F at 2.17 Å [NpF₆ octahedron, angles 85 to 94°]", "F": "1 Np at 2.17 Å, 1 K at 2.66 Å and 1 Rb at 2.84 Å"}, "shortest_distances_of_other_pairs_Å": {"K–Np": 3.83}, "lowest_mixture_of_other_formulas": [{"formula": "K2NpF6", "space_group": "Immm", "share_of_atoms": 0.5, "formation_energy_eV_per_atom": -3.66, "structure_is_by_analogy": true}, {"formula": "Rb2NpF6", "space_group": "Cmcm", "share_of_atoms": 0.5, "formation_energy_eV_per_atom": -3.629, "structure_is_by_analogy": true}], "energy_above_that_mixture_meV_per_atom": 67}, "structure": {"cell": {"a": 6.632, "c": 10.381}, "sites": [["Rb", "2b", 0, 0, 0], ["K", "2c", "1/3", "2/3", 0.25], ["Np", "2d", "2/3", "1/3", 0.25], ["F", "12i", 0.0539, 0.3931, 0.6379]], "relaxed_in": "r²SCAN", "before_relaxation": {"source": "a calculated one from the Alexandria database", "space_group": "P-31c", "cell": {"a": 6.714, "c": 10.345}, "sites": [["Rb", "2b", 0, 0, 0], ["K", "2c", "1/3", "2/3", 0.25], ["Np", "2d", "2/3", "1/3", 0.25], ["F", "12i", 0.0575, 0.3955, 0.6374]]}}, "run_times": {"relaxation_and_ground_state": ["The learned potential PET-OMat, first guess at the structure, which DFT may not use (18 atoms): 8 s on 4 vCPUs (AMD EPYC).", "r²SCAN single point, 5 runs (18 atoms): from 16 s (48 k-points, light settings) to 90 s (48 k-points, spin-polarised, light settings) on 4 vCPUs (Intel Xeon), summing to 3.7 min.", "r²SCAN single point, 12 runs (spin-polarised): from 9 s (18 atoms, 96 k-points, light settings) to 4.0 min (36 atoms, 54 k-points) on 16 vCPUs, summing to 11 min.", "r²SCAN relaxation, 3 runs (spin-polarised): from 80 s (18 atoms, 24 k-points, 14 steps) to 2.7 min (18 atoms, 144 k-points, 8 steps) on 16 vCPUs, summing to 6.0 min.", "r²SCAN single point with band energies, 3 runs (36 atoms, spin-polarised): from 1.9 min (12 k-points, bands at 14 k-points) to 5.9 min (54 k-points, bands at 65 k-points) on 16 vCPUs, summing to 10 min.", "r²SCAN+SOC single point with band energies (36 atoms, 12 k-points, bands at 14 k-points): 13 min on 16 vCPUs (Intel Xeon).", "Together these used 11 vCPU-hours."]}}